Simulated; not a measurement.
{"formula": "KCmO2", "space_group": "R-3m", "property": "refractive index and optical absorption", "method": {"name": "r²SCAN by independent particles, moved to HSE06's gap, without excitons, local fields, phonons or spin–orbit coupling", "program": "dft", "known_error": "We have no test on magnets, and in our tests on 54 other crystals with direct gaps over 1.2 eV, it missed the refractive index measured below the gap by 3% on average."}, "notes": ["Spin–orbit coupling, which is left out, narrows the band gap by an estimated 0.42 eV, and may move the onsets by as much.", "The onsets share the error of HSE06's gap. We have no test on such magnets, and in our tests on four magnetic dioxides of actinides HSE06 missed the measured gap by 0.3 eV on average.", "The remaining notes are on the crystal's structure and ground state.", "Nearly all the compounds of Cm from which the hull is built are copies of like elements' compounds, so a missing competing phase is likelier than usual.", "A non-collinear magnetic order, of which none was calculated, may be lower.", "The gap in r²SCAN is typically 20 to 30% too narrow, by our tests.", "With spin–orbit coupling a gap in r²SCAN is usually too narrow, so it needn't be nearer the real one than the gap without.", "r²SCAN can choose the wrong magnetic order, or give one to a crystal that really has none."], "caution": "Some of these results are doubtful; see the notes after them.", "structure": {"cell": {"a": 3.579, "c": 18.706}, "sites": [["K", "3a", 0, 0, 0], ["Cm", "3b", 0, 0, 0.5], ["O", "6c", 0, 0, 0.2308]], "relaxed_in": "r²SCAN", "starting_structure": "a guess, made by putting other elements into another crystal's structure, with its cell estimated from like compounds, by learned potentials and a fit to DFT's volumes"}, "values": {"refractive_index_at_long_wavelengths": 1.93, "electronic_permittivity": 3.74, "refractive_index_at_589_nm": 1.98, "refractive_index_at_589_nm_by_polarisation": {"across c": 2.02, "along c": 1.89}, "birefringence_at_long_wavelengths": 0.119, "birefringence_at_589_nm": 0.135, "abbe_number": 28, "onset_of_direct_absorption_at_1_per_μm_eV": 4.28, "onset_above_band_gap_eV": 0.26, "onset_of_direct_absorption_at_10_per_μm_eV": 4.66, "direct_absorption_at_589_nm_per_μm": 0, "efficiency_of_an_ideal_solar_cell_0.5_μm_thick_by_direct_absorption_percent": 0.0}, "ground_state": {"method": "r²SCAN", "program": "dft", "energy_above_hull_meV_per_atom": 0, "magnetic_order": "antiferromagnetic"}, "notes_on_the_results": {"notes": ["Every transition is moved up by 1.20 eV, which makes the least direct gap 4.05 eV, as in HSE06. The band gap in HSE06 is 4.03 eV, and without phonons nothing is absorbed between the two.", "The transition across r²SCAN's least direct gap is weak: its Kane energy 2|p|²/m is 0.33 eV, as a mean over polarisations (0.07 across c and 0.85 along c). The first transition at that point whose mean Kane energy is 1 eV or more lies 0.21 eV higher.", "Some polarisation reaches 1 per μm at 4.13 eV, and at 4.30 eV all of them do, a spread of 0.16 eV. By axis, it is first reached at 4.29 eV across c and 4.16 eV along c.", "Up to 11 eV, the mean ε₂, smoothed by 0.1 eV, has peaks of 2.8 at 5.7 eV and 3.4 at 8.0 eV.", "In a magnet one shift for all transitions is crude, and those within an ion's own shell, which colour many such crystals, are missing. Its magnetic order, with its orbitals, has less symmetry than the given structure, and so adds to any difference between polarisations. Domains, or warmth, would average that part out. If p, d or f levels of Cm form a band edge, spin–orbit coupling mixes them, which can brighten a weak or forbidden transition, though not one that parity forbids, and can shrink the spread between polarisations. r²SCAN misplaces the f levels of Cm, so the transitions from or to them are unreliable.", "The order of its spins splits polarisations that the given structure makes alike, so the spread of the onsets is unsure, and the birefringence may owe something to that order."]}, "run_times": {"this_property": ["HSE06 single point with band energies (16 atoms, 30 k-points, bands at 6 k-points, spin-polarised): 5.0 min on 16 vCPUs (Intel Xeon).", "r²SCAN single point with independent-particle optics, 2 runs (16 atoms, 200 k-points, spin-polarised): 31 s (1 k-point for the optics, 76 empty bands) and 21 min (104 empty bands, k·p interpolation between the k-points) on 16 vCPUs (Intel Xeon).", "Together these used 7.1 vCPU-hours."]}}